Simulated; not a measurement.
{"formula": "Rh4Pt4Sb", "space_group": "I4/mmm", "property": "electric field gradients and quadrupole couplings", "method": {"name": "r²SCAN", "program": "dft", "known_error": "These runs use's own PAW data, which differ from the ground state's."}, "notes": ["The gradients are for atoms at rest. Vzz is the tensor's principal value of largest size. A coupling is the size of eQVzz/h, for the isotope's tabulated quadrupole moment Q (Stone, IAEA, INDC(NDS)-0833, 2021).", "Spin–orbit coupling is left out, which can move the gradients at and beside Pt and Sb. In our tests it moved some heavy elements' by next to nothing, and Bi's in Bi₂Se₃ by over half.", "We haven't compared a gradient at Pt with measurement, so the known error doesn't cover it."], "caution": "Some of these results are doubtful; see the notes after them.", "structure": {"cell": {"a": 8.328, "c": 3.894}, "sites": [["Rh", "8h", 0.3352, 0.3352, 0], ["Pt", "8i", 0.3315, 0, 0], ["Sb", "2a", 0, 0, 0]], "relaxed_in": "r²SCAN", "starting_structure": "a calculated one from the Alexandria database"}, "values": {"sites": {"Rh": {"Vzz_1e21_V_per_m2": -0.57, "asymmetry": 0.56}, "Pt": {"Vzz_1e21_V_per_m2": -3.11, "asymmetry": 0.23, "Vzz_axis": "along c"}, "Sb": {"Vzz_1e21_V_per_m2": -4.74, "asymmetry": 0.0, "isotope": "121Sb", "quadrupole_coupling_size_MHz": 62.3, "highest_NQR_line_MHz": 18.7}}}, "ground_state": {"method": "r²SCAN", "program": "dft", "energy_above_hull_meV_per_atom": 37, "magnetic_order": "none"}, "notes_on_the_results": {"notes": ["By Löwdin's projections in the DFT code, Pt's d orbitals hold 8.94 electrons, and dxy + dx²−y² − (dxz + dyz)/2 − dz² is +0.03, with z along the axis of Vzz. These counts move charge from anions to cations, so they compare only between sites with like neighbours, and to about 0.03 electron. A positive imbalance makes Vzz more positive, but uneven p orbitals, which aren't counted, often outweigh it.", "The gradient at Pt is what is left of large parts that cancel.", "At Rh and Sb, a coarser mesh of k-points may change the gradient by up to a quarter, or by 0.04 × 10²¹ V/m² where it is small."]}, "run_times": {"this_property": ["r²SCAN single point with electric field gradients (9 atoms, 3,000 k-points): 98 s on 4 vCPUs (Intel Xeon).", "r²SCAN single point with electric field gradients on a coarser k-mesh as a check (9 atoms, 1,440 k-points): 94 s on 4 vCPUs (Intel Xeon).", "r²SCAN single point (9 atoms, 648 k-points): 26 s on 4 vCPUs (AMD EPYC).", "Together these used 15 vCPU-minutes."]}}